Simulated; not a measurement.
{"title": "On α-AlF₃(11-20), one Al atom takes 2 CH₃ in exchange for the surface's halide", "sort": "ligand exchange", "process": "A model of a step in thermal atomic layer etching. Materials and reagents are varied systematically, so this pair needn't be a known or workable etch.", "surface": "α-AlF₃(11-20). The reacting atom is one of the top Al atoms, chosen for its low coordination. It starts with 5 F as neighbours, of which 1 F is terminal.", "notation": "Each energy is that of its equation's right side less the left, so it's negative where energy is released. What isn't in square brackets is a gas.", "series": [{"series": "On fluorides and fluorinated surfaces, a metal atom takes 2 CH₃ in exchange for the surface's halide", "what_changes": "the surface", "here": "α-AlF₃(11-20)"}, {"series": "On surfaces of AlF₃, a metal atom takes 2 CH₃ in exchange for the surface's halide", "what_changes": "the face or the site", "here": "α-AlF₃(11-20)"}, {"series": "On α-AlF₃(11-20), one Al atom takes 2 of an anionic ligand in exchange for the surface's halide", "what_changes": "the ligand", "here": "CH₃"}, {"series": "On α-AlF₃(11-20), one Al atom takes one CH₃ after another", "what_changes": "their number", "here": 2}], "method": {"slab": "The slab was cut from the crystal, at r²SCAN+rVV10's lattice, as a stoichiometric and nonpolar one whose ending the learned potential PET-MAD chose. Both its sides were relaxed in r²SCAN+rVV10 before its lowest atoms were held. For this record DFT relaxed all but the 20 held atoms of the slab's 128 (Al₃₂F₉₆), in a periodic cell of 11.85 by 12.49 Å at 69° (1.39 nm²) that is 30 Å high.", "dft": "Plane-wave PAW DFT in our DFT code, with a cutoff of 570 eV (around which the plane waves fade out), the Γ point alone, Gaussian smearing of 0.02 eV and a dipole correction. Each gas is one molecule in a box, at the same cutoff. Structures were converged on r²SCAN+rVV10's own forces, to 0.03 eV/Å unless a doubt says otherwise, by our optimiser, in which a learned potential only chooses the next point. Each energy is then a single point with a search for lower electronic states, magnetic ones included. The values in HSE06-D3(BJ), rev-vdW-DF2, RPBE and ωB97M-V are such single points on r²SCAN+rVV10's structures, and not those methods' own minima or saddles. RPBE has no dispersion term, so can put a state that dispersion binds, as it does a large adsorbed molecule, far too high.", "search": "Each changed surface was searched with the potential PET-MAD-S 1.6, learned from r²SCAN without spin, with D3(BJ) added, in 144 to 480 relaxations from random starts, short hot dynamics, ligands placed anew and hops of anions. Only forms in which every ligand is whole and bonded to the reacting atom, and no other metal atom has moved by over 1.6 Å, were counted. Those counts include a deeper search, from new starts and with more moves of anions, for the surface with 2 CH₃ on its Al atom and 2 F fewer and the surface without its Al atom and 3 F. The vacancy was also searched without the limit on moves. Molecules' shapes and spins were searched with the learned potential OrbMol-v2. DFT relaxed the lowest one or few of each, and its own lowest is given. A lower form may exist.", "crystal": "The bulk crystal is AlF₃ in the space group R-3c, relaxed in r²SCAN+rVV10, with a 5×5×5 mesh of k-points."}, "known_errors": ["This sort missed our check against the temperatures at which chlorosilanes and TiCl₄ begin to etch fluoride powders, which tests only an order. Over 17 cases, the energy of an atom's whole removal from one flat face in r²SCAN+rVV10 put 28 of 38 like pairs (74%) in the measured order, where the mark was 75% and chance gives 50%. Those cases rest on seven slabs, and no other ligand or sort of surface was tested.", "A search with twice the effort and another seed led DFT to a form of one of the changed surfaces over 0.1 eV lower in 11 of 46 repeated cases (by up to 1.33 eV). Those repeats were made without any deeper search. On halides, slabs with 1.5 to 2.1 times the atoms changed 12 cases' energies by 0.076 eV on average (2.1% of their mean size), and by at most 0.22. VASP, on the same structures and where it found the same total moments, changed 26 cases' energies by 0.035 eV on average (1.3% of their mean size), and by at most 0.18. A finer k-mesh changed 24 cases' energies by 0.007 eV on average (0.2% of their mean size), and by at most 0.08.", "With two or more ligands on the atom, one search alone can miss a far lower form. ", "Molecules and crystals passed our check of the changes between like cases, against measured or tabulated enthalpies, which include the vibrations that these energies lack. r²SCAN+rVV10's mean errors, with their shares of the enthalpies' mean size, were 0.17 eV (5%) for 19 sublimations of halides, 0.10 eV (9%) for 13 gaseous dimers and adducts, 0.31 eV (33%) for 9 gas reactions that each exchange two to four F for Cl (half of it from InF₃ alone) and 0.33 eV (35%) for 4 reactions that form gaseous acetylacetonates. In the first two groups its values mostly lie above the enthalpies. On r²SCAN+rVV10's structures the four shares were 4, 8, 50 and 52% in HSE06-D3(BJ); 11, 10, 39 and 46% in rev-vdW-DF2; 43, 42, 41 and 53% in RPBE; 4, 5, 35 and 24% in ωB97M-V.", "Energies are electronic ones, extrapolated to no smearing, with no zero-point, thermal or entropy terms and no spin–orbit coupling. They hold for this slab and coverage, and the slab's size wasn't varied for this case.", "These are differences between minima. No barrier was calculated, nor any decomposition of the ligands, and each gas is the one written molecule, though some would condense or form larger ones."], "values": [{"quantity": "energy to take up the last ligand from its acid", "definition": "[the surface with 1 CH₃ on its Al atom and 1 F fewer] + CH₄ → [the surface with 2 CH₃ on its Al atom and 2 F fewer] + HF", "eV": {"r²SCAN+rVV10": 3.47, "HSE06-D3(BJ)": 3.31, "rev-vdW-DF2": 3.24, "RPBE": 3.19, "ωB97M-V": 3.35}, "agreement": "The 4 methods with dispersion agree on the sign, and span 0.23 eV, or 7% of r²SCAN+rVV10's value. RPBE, without dispersion, has the same sign as r²SCAN+rVV10."}, {"quantity": "energy for the atom to leave with its ligands", "definition": "[the surface with 2 CH₃ on its Al atom and 2 F fewer] → [the surface without its Al atom and 3 F] + AlF(CH₃)₂", "eV": {"r²SCAN+rVV10": 2.73, "HSE06-D3(BJ)": 2.42, "rev-vdW-DF2": 2.16, "RPBE": 0.75, "ωB97M-V": 2.6}, "agreement": "The 4 methods with dispersion agree on the sign, and span 0.57 eV, or 21% of r²SCAN+rVV10's value. RPBE, without dispersion, has the same sign as r²SCAN+rVV10."}, {"quantity": "energy for the atom to leave as its plain halide", "definition": "[the starting surface] → [the surface without its Al atom and 3 F] + AlF₃", "eV": {"r²SCAN+rVV10": 4.28, "HSE06-D3(BJ)": 3.91, "rev-vdW-DF2": 3.52, "RPBE": 2.24, "ωB97M-V": 4.06}, "agreement": "The 4 methods with dispersion agree on the sign, and span 0.76 eV, or 18% of r²SCAN+rVV10's value. RPBE, without dispersion, has the same sign as r²SCAN+rVV10."}, {"quantity": "energy of the whole removal from this site", "definition": "[the starting surface] + 2 CH₄ → [the surface without its Al atom and 3 F] + AlF(CH₃)₂ + 2 HF", "eV": {"r²SCAN+rVV10": 8.08, "HSE06-D3(BJ)": 7.44, "rev-vdW-DF2": 7.15, "RPBE": 5.78, "ωB97M-V": 7.73}, "agreement": "The 4 methods with dispersion agree on the sign, and span 0.93 eV, or 12% of r²SCAN+rVV10's value. RPBE, without dispersion, has the same sign as r²SCAN+rVV10."}, {"quantity": "energy of the vacancy's healing", "definition": "[the surface without its Al atom and 3 F] → [the surface without its Al atom and 3 F, with its other metal atoms free to change sites]", "eV": {"HSE06-D3(BJ)": -0.85, "rev-vdW-DF2": -0.84, "RPBE": -0.67, "ωB97M-V": -0.92}}, {"quantity": "energy of the whole removal from the bulk crystal", "definition": "[one Al atom's share of the bulk crystal] + 2 CH₄ → AlF(CH₃)₂ + 2 HF", "eV": {"r²SCAN+rVV10": 7.23, "HSE06-D3(BJ)": 6.67, "rev-vdW-DF2": 6.46, "RPBE": 5.36, "ωB97M-V": 6.92}, "agreement": "The 4 methods with dispersion agree on the sign, and span 0.77 eV, or 11% of r²SCAN+rVV10's value. RPBE, without dispersion, has the same sign as r²SCAN+rVV10."}, {"quantity": "dimerisation energy of the product", "definition": "2 AlF(CH₃)₂ → (AlF(CH₃)₂)₂", "eV": {"r²SCAN+rVV10": -2.06, "HSE06-D3(BJ)": -1.92, "rev-vdW-DF2": -1.77, "RPBE": -1.4, "ωB97M-V": -1.95}, "agreement": "The 4 methods with dispersion agree on the sign, and span 0.29 eV, or 14% of r²SCAN+rVV10's value. RPBE, without dispersion, has the same sign as r²SCAN+rVV10."}, {"quantity": "energy to take up the last ligand from another reagent", "definition": "[the surface with 1 CH₃ on its Al atom and 1 F fewer] + Al(CH₃)₃ → [the surface with 2 CH₃ on its Al atom and 2 F fewer] + AlF(CH₃)₂", "eV": {"r²SCAN+rVV10": 1.3, "HSE06-D3(BJ)": 1.27, "rev-vdW-DF2": 1.13, "RPBE": 1.13, "ωB97M-V": 1.24}, "agreement": "The 4 methods with dispersion agree on the sign, and span 0.17 eV, or 13% of r²SCAN+rVV10's value. RPBE, without dispersion, has the same sign as r²SCAN+rVV10."}, {"quantity": "energy of the whole removal from this site by that reagent", "definition": "[the starting surface] + 2 Al(CH₃)₃ → [the surface without its Al atom and 3 F] + 3 AlF(CH₃)₂", "eV": {"r²SCAN+rVV10": 3.74, "HSE06-D3(BJ)": 3.37, "rev-vdW-DF2": 2.95, "RPBE": 1.66, "ωB97M-V": 3.5}, "agreement": "The 4 methods with dispersion agree on the sign, and span 0.79 eV, or 21% of r²SCAN+rVV10's value. RPBE, without dispersion, has the same sign as r²SCAN+rVV10."}], "notes": ["In the search for the surface with 2 CH₃ on its Al atom and 2 F fewer, the learned potential met a form 1.51 eV below its own lowest, in which a ligand was no longer bonded to the reacting atom, and which DFT didn't calculate. That form was passed over, so the state may be metastable.", "The energies of leaving and removal are to the vacancy at the atom's own site. Adding the energy of healing gives them once its neighbours have moved."], "states": {"about": "All of these are r²SCAN+rVV10's, unless a key names another method. An atom's number is its place in the cell, and a bonded neighbour is any atom within about 1.3 times the sum of the covalent radii. A slab's gap and edges are those of the whole thin slab at its k-points, surface states and underside included, so they aren't the material's own. Where a molecule has no bound empty level, its LUMO is a state of its box. The dipole is the whole cell's, and is positive where its positive end is on top. Numbers differ from state to state. Positions are those of the reacting atom, its ligands and their bonded neighbours, or of the atoms around a vacancy, with the vacuum along +z.", "each": [{"state": "the starting surface", "formula": "Al₃₂F₉₆", "bonded_neighbours_Å": {"Al32": "F117 1.64, F90 1.76, F87 1.79, F86 1.81, F102 1.83"}, "bonds_that_tie_it_to_the_surface_Å": {"Al32": [1.76, 1.79, 1.81, 1.83]}, "bader_charges_e": {"Al32": 2.65}, "gap_eV": {"r²SCAN+rVV10": 7.12, "HSE06-D3(BJ)": 8.54}, "band_edges_from_the_vacuum_eV": {"r²SCAN+rVV10": {"highest_filled": -10.54, "lowest_empty": -3.43}, "HSE06-D3(BJ)": {"highest_filled": -11.74, "lowest_empty": -3.2}}, "dipole_e_Å": 0.0, "positions_Å": "Al32 2.21 5.83 14.37; F86 1.20 7.26 14.83; F87 0.74 5.15 13.60; F90 2.78 6.72 12.96; F102 3.07 4.34 13.75; F117 3.17 5.92 15.69"}, {"state": "the surface with 1 CH₃ on its Al atom and 1 F fewer", "formula": "Al₃₂CH₃F₉₅", "bonded_neighbours_Å": {"Al32": "F90 1.79, F87 1.82, F86 1.85, F116 1.88, C128 1.93"}, "bonds_that_tie_it_to_the_surface_Å": {"Al32": [1.79, 1.82, 1.85, 1.88]}, "ligands'_bonds_to_metal_atoms_Å": ["CH₃: C128–Al32 1.93"], "rise_from_its_starting_place_Å": 0.09, "bader_charges_e": {"Al32": 2.56, "C128": -0.77, "sum over the ligands": -0.72}, "gap_eV": {"r²SCAN+rVV10": 5.4, "HSE06-D3(BJ)": 6.34}, "dipole_e_Å": 0.24}, {"state": "the surface with 2 CH₃ on its Al atom and 2 F fewer", "formula": "Al₃₂C₂H₆F₉₄", "other_starts_relaxed_by_dft_lie_higher_by_eV": [0.0, 0.03, 0.27], "bonded_neighbours_Å": {"Al32": "F87 1.85, F86 1.88, C131 1.93, C127 1.94"}, "bonds_that_tie_it_to_the_surface_Å": {"Al32": [1.85, 1.88]}, "ligands'_bonds_to_metal_atoms_Å": ["CH₃: C127–Al32 1.94", "CH₃: C131–Al32 1.93"], "rise_from_its_starting_place_Å": 0.92, "bader_charges_e": {"Al32": 2.47, "C127": -0.72, "C131": -0.76, "sum over the ligands": -1.49}, "gap_eV": {"r²SCAN+rVV10": 4.43, "HSE06-D3(BJ)": 5.28}, "band_edges_from_the_vacuum_eV": {"r²SCAN+rVV10": {"highest_filled": -7.17, "lowest_empty": -2.74}, "HSE06-D3(BJ)": {"highest_filled": -7.8, "lowest_empty": -2.52}}, "dipole_e_Å": 0.69, "positions_Å": "Al32 1.32 5.94 15.29; F86 0.75 7.72 15.19; F87 0.80 5.24 13.66; C127 3.22 6.06 15.67; H128 3.46 5.56 16.61; H129 3.87 5.64 14.90; H130 3.50 7.11 15.77; C131 0.02 5.27 16.56; H132 0.18 5.81 17.50; H133 -1.02 5.43 16.29; H134 0.13 4.21 16.79"}, {"state": "CH₄", "formula": "CH₄", "bonded_neighbours_Å": {"H1": "C2 1.09"}, "bader_charges_e": {"H1": -0.01, "C2": 0.02}}, {"state": "HF", "formula": "HF", "bonded_neighbours_Å": {"H1": "F2 0.92"}, "bader_charges_e": {"H1": 0.72, "F2": -0.72}}, {"state": "the surface without its Al atom and 3 F", "formula": "Al₃₁F₉₃", "other_starts_relaxed_by_dft_lie_higher_by_eV": [0.06, 0.1, 0.26, 0.53], "bonded_neighbours_Å": {"F113": "Al21 1.68", "F85": "Al16 1.67", "Al21": "F113 1.68, F88 1.82, F90 1.83, F87 1.83, F101 1.85, F89 1.87", "Al30": "F112 1.61, F73 1.71, F83 1.71, F108 1.75", "Al24": "F116 1.61, F106 1.71, F98 1.71, F104 1.71"}, "gap_eV": {"r²SCAN+rVV10": 6.67, "HSE06-D3(BJ)": 8.06}, "dipole_e_Å": 0.44, "positions_Å": "Al21 15.94 7.26 12.10; Al24 15.96 2.72 14.42; Al30 12.26 8.63 14.19; F85 12.39 5.20 13.55; F113 14.55 6.82 12.94"}, {"state": "AlF(CH₃)₂", "formula": "AlC₂H₆F", "bonded_neighbours_Å": {"Al1": "F2 1.66, C3 1.94, C7 1.94"}, "bader_charges_e": {"Al1": 2.41, "F2": -0.89, "C3": -0.77, "C7": -0.77}, "homo_lumo_gap_eV": {"r²SCAN+rVV10": 6.17, "HSE06-D3(BJ)": 6.69}, "positions_Å": "Al1 7.69 8.37 7.83; F2 7.63 8.14 6.19; C3 7.20 6.86 8.94; H4 6.62 7.17 9.82; H5 6.61 6.12 8.40; H6 8.09 6.36 9.32; C7 8.29 10.10 8.44; H8 7.84 10.39 9.40; H9 9.38 10.09 8.60; H10 8.09 10.89 7.72"}, {"state": "AlF₃", "formula": "AlF₃", "bonded_neighbours_Å": {"Al1": "F4 1.63, F3 1.63, F2 1.63"}, "bader_charges_e": {"Al1": 2.6, "F4": -0.87}}, {"state": "the surface without its Al atom and 3 F, with its other metal atoms free to change sites", "formula": "Al₃₁F₉₃", "other_starts_relaxed_by_dft_lie_higher_by_eV": [0.0, 0.1], "bonded_neighbours_Å": {"F88": "Al30 1.76, Al21 1.79", "F85": "Al16 1.80, Al30 1.84", "Al30": "F113 1.63, F88 1.76, F73 1.78, F85 1.84, F83 1.87", "F100": "Al24 1.64", "Al27": "F111 1.62, F108 1.68, F109 1.72, F107 1.72"}, "gap_eV": {"r²SCAN+rVV10": 6.77, "HSE06-D3(BJ)": 8.18}, "dipole_e_Å": 0.13}, {"state": "(AlF(CH₃)₂)₂", "formula": "Al₂C₄H₁₂F₂", "bonded_neighbours_Å": {"Al1": "F2 1.83, F12 1.83, C7 1.94, C3 1.94", "Al11": "F12 1.83, F2 1.83, C17 1.94, C13 1.94"}, "bader_charges_e": {"Al1": 2.46, "Al11": 2.46, "F12": -0.92, "C17": -0.75}}, {"state": "Al(CH₃)₃", "formula": "AlC₃H₉", "bonded_neighbours_Å": {"Al1": "C2 1.95, C10 1.95, C6 1.95"}, "bader_charges_e": {"Al1": 2.35, "C10": -0.75}}]}, "run_times": ["r²SCAN+rVV10 relaxation in our DFT code, with the learned potential PET-MAD choosing the steps, 14 runs (124 to 134 atoms): 43 to 155 s each on 16 vCPUs (AMD EPYC, Intel Xeon).", "r²SCAN+rVV10 single point in our DFT code, with a search for lower electronic states, 14 runs (124 to 134 atoms): 50 to 117 s each on 16 vCPUs (AMD EPYC, Intel Xeon).", "search for low forms with the learned potential PET-MAD and D3(BJ), 7 runs (124 to 134 atoms): 1,022 to 4,382 s each on 16 vCPUs (AMD EPYC, Intel Xeon).", "search for low forms with the learned potential PET-MAD and D3(BJ) (128 atoms): 2,065 s on 32 vCPUs (Intel Xeon).", "rev-vdW-DF2 single point in our DFT code, with a search for lower electronic states, 5 runs (124 to 134 atoms): 34 to 67 s each on 16 vCPUs (AMD EPYC, Intel Xeon).", "RPBE single point in our DFT code, with a search for lower electronic states, 5 runs (124 to 134 atoms): 24 to 78 s each on 16 vCPUs (AMD EPYC, Intel Xeon).", "HSE06-D3(BJ) single point in our DFT code, with a search for lower electronic states, 5 runs (124 to 134 atoms): 11 to 13 s each on one H200.", "ωB97M-V single point in our DFT code, with a search for lower electronic states, 5 runs (124 to 134 atoms): 23 to 42 s each on one H200.", "search for a molecule's low forms with the learned potential OrbMol-v2, 6 runs (2 to 19 atoms): 12 to 127 s each on 8 vCPUs (AMD EPYC).", "r²SCAN+rVV10 relaxation of a molecule in our DFT code, with the learned potential OrbMol-v2 choosing the steps, 6 runs (2 to 20 atoms): 12 to 58 s each on 16 vCPUs (AMD EPYC, Intel Xeon).", "r²SCAN+rVV10 single point of a molecule in our DFT code, with a search for lower electronic states, 5 runs (2 to 13 atoms): 29 to 50 s each on 8 vCPUs (AMD EPYC).", "rev-vdW-DF2 single point of a molecule in our DFT code, with a search for lower electronic states, 6 runs (2 to 20 atoms): 18 to 57 s each on 8 vCPUs (AMD EPYC).", "RPBE single point of a molecule in our DFT code, with a search for lower electronic states, 6 runs (2 to 20 atoms): 9 to 34 s each on 8 vCPUs (AMD EPYC).", "HSE06-D3(BJ) single point of a molecule in our DFT code, with a search for lower electronic states, 5 runs (2 to 13 atoms): 19 to 41 s each on 8 vCPUs (AMD EPYC).", "ωB97M-V single point of a molecule in our DFT code, with a search for lower electronic states, 3 runs (2 to 5 atoms): 63 to 72 s each on 8 vCPUs (AMD EPYC).", "a run of our DFT code that needed more memory, 3 runs (10 to 20 atoms): 31 to 67 s each on 8 vCPUs (AMD EPYC).", "ωB97M-V single point of a molecule in our DFT code, with a search for lower electronic states, 2 runs (10 to 13 atoms): 19 s each on one H200.", "r²SCAN+rVV10 single point of a molecule in our DFT code, with a search for lower electronic states (20 atoms): 70 s on 16 vCPUs (Intel Xeon).", "HSE06-D3(BJ) single point of a molecule in our DFT code, with a search for lower electronic states (20 atoms): 10 s on one H100.", "ωB97M-V single point of a molecule in our DFT code, with a search for lower electronic states (20 atoms): 19 s on one H100.", "r²SCAN+rVV10 single point of the bulk crystal in our DFT code, with a search for lower electronic states (8 atoms): 4 s on 16 vCPUs (AMD EPYC).", "rev-vdW-DF2 single point of the bulk crystal in our DFT code, with a search for lower electronic states (8 atoms): 4 s on 16 vCPUs (AMD EPYC).", "RPBE single point of the bulk crystal in our DFT code, with a search for lower electronic states (8 atoms): 3 s on 16 vCPUs (AMD EPYC).", "HSE06-D3(BJ) single point of the bulk crystal in our DFT code, with a search for lower electronic states (8 atoms): 42 s on 16 vCPUs (AMD EPYC).", "ωB97M-V single point of the bulk crystal in our DFT code, with a search for lower electronic states (8 atoms): 23 s on one H200."]}